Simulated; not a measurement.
{"formula": "EuZn2", "space_group": "Imma", "property": "magnetic ground state among collinear orders", "method": {"name": "r²SCAN", "program": "dft", "known_error": "On compounds whose moments are Eu's in our tests, it told rightly whether a magnet has a net moment or is an antiferromagnet in 40 of 65, gave a net moment to 25 of the 51 antiferromagnets, and gave moments to all 6 that have no magnetic order. Its competing phases and elements may have used one too. Put on one zero, their energies agreed within 0.13 meV per atom in nine of ten, but about one magnetic run in fifty ended in another state."}, "notes": ["The moments are spins alone, and a site's is that within a sphere whose radius is about 0.4 of its atom's shortest bond.", "r²SCAN puts Eu's filled 4f levels too high, which narrows the gap of a compound of divalent Eu or closes it, and its volume can be 5% too small.", "r²SCAN can choose the wrong magnetic order in a metal."], "caution": "Some of these results are doubtful; see the notes after them.", "values": {"magnetic_order": "antiferromagnetic", "kind_of_order_is_decided_in_this_method": false, "net_moment_μB_per_formula_unit": 0.0, "site_moments_μB": {"Eu": [6.82, -6.82]}, "list_of_orders": [{"order": "spins opposed in half of the Eu–Eu pairs at 3.74 Å, none at 3.83 Å, all at 7.46 Å and none at 7.50 Å", "energy_meV_per_magnetic_atom": -2.4}, {"order": "the ground state's order (spins opposed in half of the Eu–Eu pairs at 3.74 Å, half at 3.83 Å, none at 7.46 Å and all at 7.50 Å)", "energy_meV_per_magnetic_atom": -2.3}, {"order": "spins opposed in all of the Eu–Eu pairs at 3.74 Å, all at 3.83 Å, none at 7.46 Å and none at 7.50 Å", "energy_meV_per_magnetic_atom": -0.9}, {"order": "spins opposed in half of the Eu–Eu pairs at 3.74 Å, none at 3.83 Å, none at 7.46 Å and none at 7.50 Å", "energy_meV_per_magnetic_atom": -0.6}, {"order": "parallel spins", "energy_meV_per_magnetic_atom": 0}]}, "structure": {"cell": {"a": 4.624, "b": 7.508, "c": 7.46}, "sites": [["Eu", "4e", 0, 0.25, 0.0511], ["Zn", "8h", 0, 0.0652, 0.6632]], "relaxed_in": "r²SCAN", "starting_structure": "a calculated one from the Materials Project"}, "ground_state": {"method": "r²SCAN", "program": "dft", "energy_above_hull_meV_per_atom": 0}, "notes_on_the_results": {"notes": ["By their coarse meshes of k-points, the list's energies can be several meV off.", "Learned potentials relaxed some other structures of this formula and put them higher, and DFT didn't calculate them, so one may still be lower.", "The magnetic order is undecided, since the lowest states are too close to rank with confidence. One of them has a net moment of 7.3 μB per formula unit, and the values are for another. Spins are opposed in half of the Eu–Eu pairs at 3.76 Å and in half at 3.83 Å. The spins form (110) layers 2.0 Å apart, two up and two down.", "This is the lowest state found from ten collinear starts. The list's distances and energies, per Eu, are from rougher runs with fewer k-points, on the structure relaxed from parallel spins. With the two compared states relaxed and with the full k-points, this state lies 1.6 meV per Eu below parallel spins. The order that is lowest in the list ends 2.3 meV per Eu above this one. The list leaves out further states, from +0.5 up.", "By our own fit to the orders' energies, the couplings compete. So a non-collinear order, which this search leaves out, may be lower.", "In its magnetic order, a distortion strains the crystal by up to 0.7% and shifts atoms by up to 0.01 Å, which is averaged out in the structure that is given."]}}